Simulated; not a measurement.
{"series": "Loss of CO from Ir(CO)2Z as a neutral molecule, in the gas", "what_changes": "the ligand Z, which stays", "about": "These values are gathered from the members' own records, and the series may have further members that aren't given here. A pair of members is compared in the methods that have both. The methods disagree on it if two put it in opposite orders, each by more than any stated margin, and it's otherwise too close to tell if one is within that margin. Signs are counted likewise. A percentage is null where the mean size is within the margin. Agreement between methods doesn't show that they're right.", "quantities": [{"quantity": "the reaction's enthalpy at 298 K, in kJ/mol", "methods_and_checks": ["Single points, in Gaussian bases, on PBE0-D3(BJ) structures, with shared vibrational and spin–orbit terms. CCSD(T) is in a triple-zeta basis, with MP2's correction to quadruple zeta. A member may never have been made. The check that follows covers only the members that are marked as within it. On 25 measured binding enthalpies of neutral ligands (mostly CO on transition metals, and amines and ethers on group 13), ωB97M-V is off by a mean of 13 kJ/mol (12%), and misses the marks that were set beforehand."], "members": [{"member": "IrCp(CO)2 (Z = Cp)", "note": "In ωB97M-V the broken-symmetry singlet (a mixture of spins, with ⟨S²⟩ = 0.63 in ωB97M-V) of IrCp(CO) is only 8 kJ/mol higher, which is too little to be sure of its spin.", "ωB97M-V": 271.4, "PBE0-D3(BJ)": 298.5, "r²SCAN-D4": 299.6, "ωB97M(2)": 296.4, "CCSD(T)": 283.9}, {"member": "Ir(MeCp)(CO)2 (Z = MeCp, methylcyclopentadienyl)", "note": "In ωB97M-V the broken-symmetry singlet (a mixture of spins, with ⟨S²⟩ = 0.56 in ωB97M-V) of Ir(MeCp)(CO) is only 6 kJ/mol higher, which is too little to be sure of its spin.", "ωB97M-V": 270.8, "PBE0-D3(BJ)": 297.0, "r²SCAN-D4": 297.2, "ωB97M(2)": 295.0, "CCSD(T)": 282.8}, {"member": "Ir(EtCp)(CO)2 (Z = EtCp, ethylcyclopentadienyl)", "note": "In ωB97M-V the broken-symmetry singlet (a mixture of spins, with ⟨S²⟩ = 0.57 in ωB97M-V) of Ir(EtCp)(CO) is only 6 kJ/mol higher, which is too little to be sure of its spin.", "ωB97M-V": 270.7, "PBE0-D3(BJ)": 297.2, "r²SCAN-D4": 297.4, "ωB97M(2)": 294.6, "CCSD(T)": 282.3}, {"member": "Ir(C5Me5)(CO)2 (Z = C5Me5, pentamethylcyclopentadienyl)", "note": "In ωB97M-V the broken-symmetry singlet (a mixture of spins, with ⟨S²⟩ = 0.68 in ωB97M-V) of Ir(C5Me5)(CO) is only 9 kJ/mol higher, which is too little to be sure of its spin.", "ωB97M-V": 267.2, "PBE0-D3(BJ)": 291.6, "r²SCAN-D4": 290.0, "ωB97M(2)": 288.5, "CCSD(T)": 276.8}, {"member": "Ir(allyl)(CO)2 (Z = allyl, allyl)", "ωB97M-V": 236.6, "PBE0-D3(BJ)": 259.5, "r²SCAN-D4": 268.9, "ωB97M(2)": 247.7, "CCSD(T)": 233.0}, {"member": "IrCl(CO)2 (Z = Cl)", "note": "ωB97M-V's reaction energy is 34 kJ/mol below CCSD(T)'s 291 (both electronic), so the main value is unsure. IrCl(CO) has a degenerate ground state, whose spin–orbit lowering (about 43 kJ/mol to first order) is treated only roughly, and may be missed in part or wholly. Every method shares that error.", "ωB97M-V": 223.8, "PBE0-D3(BJ)": 264.9, "r²SCAN-D4": 287.4, "ωB97M(2)": 268.9, "CCSD(T)": 258.1}, {"member": "Ir(acac)(CO)2 (Z = acac, acetylacetonato)", "ωB97M-V": 273.8, "PBE0-D3(BJ)": 302.5, "r²SCAN-D4": 311.5, "ωB97M(2)": 292.5, "CCSD(T)": 284.5}, {"member": "Ir(hfac)(CO)2 (Z = hfac, hexafluoroacetylacetonato)", "ωB97M-V": 275.7, "PBE0-D3(BJ)": 302.7, "r²SCAN-D4": 310.8, "ωB97M(2)": 293.8, "CCSD(T)": 285.9}, {"member": "Ir(thd)(CO)2 (Z = thd, 2,2,6,6-tetramethyl-3,5-heptanedionato)", "ωB97M-V": 274.4, "PBE0-D3(BJ)": 302.9, "r²SCAN-D4": 311.2, "ωB97M(2)": 292.6, "CCSD(T)": 284.4}, {"member": "Ir(Me-amd)(CO)2 (Z = Me-amd, N,N'-dimethylacetamidinato)", "ωB97M-V": 262.9, "PBE0-D3(BJ)": 292.7, "r²SCAN-D4": 302.2, "ωB97M(2)": 280.6, "CCSD(T)": 270.1}, {"member": "Ir(iPr-amd)(CO)2 (Z = iPr-amd, N,N'-diisopropylacetamidinato)", "ωB97M-V": 265.6, "PBE0-D3(BJ)": 296.0, "r²SCAN-D4": 305.2, "ωB97M(2)": 283.6, "CCSD(T)": 273.0}], "agreement": {"margin": 4.0, "all methods": {"on_each_member's_sign": {"agree": 11, "disagree": 0}, "on_each_pair's_order": {"agree": 26, "disagree": 8, "too_close_to_tell": 21}}, "PBE0-D3(BJ) against ωB97M-V": {"on_each_member's_sign": {"agree": 11, "disagree": 0}, "on_each_pair's_order": {"agree": 34, "disagree": 1, "too_close_to_tell": 20}, "mean_difference": 28.4, "mean_absolute_difference_as_percent_of_the_mean_size": 10.8, "mean_absolute_difference_in_changes_between_members_as_percent_of_their_mean_size": 28.7}, "r²SCAN-D4 against ωB97M-V": {"on_each_member's_sign": {"agree": 11, "disagree": 0}, "on_each_pair's_order": {"agree": 30, "disagree": 7, "too_close_to_tell": 18}, "mean_difference": 35.3, "mean_absolute_difference_as_percent_of_the_mean_size": 13.4, "mean_absolute_difference_in_changes_between_members_as_percent_of_their_mean_size": 69.4}, "ωB97M(2) against ωB97M-V": {"on_each_member's_sign": {"agree": 11, "disagree": 0}, "on_each_pair's_order": {"agree": 34, "disagree": 1, "too_close_to_tell": 20}, "mean_difference": 21.9, "mean_absolute_difference_as_percent_of_the_mean_size": 8.3, "mean_absolute_difference_in_changes_between_members_as_percent_of_their_mean_size": 50.7}, "CCSD(T) against ωB97M-V": {"on_each_member's_sign": {"agree": 11, "disagree": 0}, "on_each_pair's_order": {"agree": 35, "disagree": 1, "too_close_to_tell": 19}, "mean_difference": 11.1, "mean_absolute_difference_as_percent_of_the_mean_size": 4.5, "mean_absolute_difference_in_changes_between_members_as_percent_of_their_mean_size": 50.0}}}, {"quantity": "the length of the bond that breaks, in Å", "methods_and_checks": ["Relaxed in PBE0-D3(BJ), in the DFT code. On 33 measured gas-phase bond lengths, PBE0-D3(BJ) is off by a mean of 0.009 Å (0.5%), and passes the marks that were set beforehand."], "members": [{"member": "IrCp(CO)2 (Z = Cp)", "PBE0-D3(BJ)": 1.841}, {"member": "Ir(MeCp)(CO)2 (Z = MeCp, methylcyclopentadienyl)", "PBE0-D3(BJ)": 1.843}, {"member": "Ir(EtCp)(CO)2 (Z = EtCp, ethylcyclopentadienyl)", "PBE0-D3(BJ)": 1.843}, {"member": "Ir(C5Me5)(CO)2 (Z = C5Me5, pentamethylcyclopentadienyl)", "PBE0-D3(BJ)": 1.843}, {"member": "Ir(allyl)(CO)2 (Z = allyl, allyl)", "PBE0-D3(BJ)": 1.863}, {"member": "IrCl(CO)2 (Z = Cl)", "PBE0-D3(BJ)": 1.812}, {"member": "Ir(acac)(CO)2 (Z = acac, acetylacetonato)", "PBE0-D3(BJ)": 1.832}, {"member": "Ir(hfac)(CO)2 (Z = hfac, hexafluoroacetylacetonato)", "PBE0-D3(BJ)": 1.836}, {"member": "Ir(thd)(CO)2 (Z = thd, 2,2,6,6-tetramethyl-3,5-heptanedionato)", "PBE0-D3(BJ)": 1.832}, {"member": "Ir(Me-amd)(CO)2 (Z = Me-amd, N,N'-dimethylacetamidinato)", "PBE0-D3(BJ)": 1.841}, {"member": "Ir(iPr-amd)(CO)2 (Z = iPr-amd, N,N'-diisopropylacetamidinato)", "PBE0-D3(BJ)": 1.84}]}]}